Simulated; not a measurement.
{"formula": "Ca2SbF", "space_group": "Cmce", "property": "surface energy and band edges", "of": {"face": "(1 1 0)", "termination": "Sb, with Ca at 0.31 Å beneath it as cut"}, "method": {"name": "r²SCAN+rVV10 on a slab, with HSE06 for the band edges that are marked so", "program": "dft", "known_error": "In our tests on ten faces, ionisation energies were on average 0.4 eV off in HSE06 and 0.8 in r²SCAN, and up to 1.1 and 1.7 too low (MgO), and seven faces' affinities 0.3 and 0.4 eV off on average, and up to 0.9 and 1.2; the surface energy is untested."}, "notes": ["The band edges are the crystal's own, and leave out the face's states in the gap.", "The cut breaks 15.1 Ca–Sb (3.20 to 3.45 Å) and 3.0 Ca–F (2.33 Å) bonds per nm², for the two new faces together.", "The slab is bare and stoichiometric. A learned potential (PET-OMat) chose its cut and starting positions, from which r²SCAN+rVV10 relaxed it, with its middle held. A reconstruction may have been missed.", "The values leave out spin–orbit coupling.", "The remaining notes are on the crystal's structure and ground state.", "The gap in r²SCAN+rVV10 is typically 20 to 30% too narrow, by our tests."], "values": {"surface_energy_J_per_m2": 0.83, "ionisation_energy_eV": 3.62, "electron_affinity_eV": 2.41, "ionisation_energy_hse06_eV": 3.69, "electron_affinity_hse06_eV": 2.08, "gap_at_face_eV": 1.1, "empty_surface_states_below_conduction_bottom_eV": 0.12, "tensile_surface_stress_averaged_over_directions_N_per_m": 0.1, "outer_atoms_move_out_from_slab_middle_A": {"Sb": 0.06}}, "structure": {"cell": {"a": 6.708, "b": 13.406, "c": 8.82}, "sites": [["Ca", "8e", 0.25, 0.1541, 0.25], ["Ca", "8f", 0, 0.1148, 0.6081], ["Sb", "8f", 0, 0.1668, 0.9416], ["F", "8f", 0, 0.0569, 0.3593]], "relaxed_in": "r²SCAN+rVV10", "starting_structure": "a calculated one from the Alexandria database", "slab": {"atoms": 48, "thickness_A": 18.0, "surface_cell": {"a": 7.5, "b": 8.82, "gamma": 90.0}}}, "ground_state": {"method": "r²SCAN+rVV10", "program": "dft", "energy_above_hull_meV_per_atom": 83, "magnetic_order": "none"}, "notes_on_the_results": {"notes": ["Another cut of this face gives 0.88 J/m²."]}, "run_times": {"this_property": ["The learned potential PET-OMat, first guess at the structure, which DFT may not use (16 atoms): 9 s on 4 vCPUs (AMD EPYC).", "The learned potential PET-OMat, screening and relaxations of candidate slabs, 3 runs (at most 128 atoms): from 44 s (1 face) to 4.7 min (14 faces) on 16 vCPUs, summing to 6.8 min.", "r²SCAN+rVV10 relaxation in a fixed cell, 10 runs (cell with vacuum): from 14 s (32 atoms, 6 k-points, 5 steps) to 39 s (48 atoms, 6 k-points, 5 steps) on 16 vCPUs (AMD EPYC), summing to 4.2 min.", "r²SCAN+rVV10 single point, 14 runs: from 7 s (16 atoms, 100 k-points) to 52 s (32 atoms, 9 k-points, cell with vacuum) on 16 vCPUs, summing to 4.5 min.", "r²SCAN+rVV10 single point, 5 runs: from 11 s (16 atoms, 45 k-points) to 64 s (16 atoms, 80 k-points) on 4 vCPUs, summing to 3.5 min.", "r²SCAN+rVV10 single point with band energies, 5 runs (48 atoms, cell with vacuum): from 34 s (25 k-points, bands at 13 k-points) to 62 s (20 k-points, bands at 20 k-points) on 16 vCPUs (AMD EPYC), summing to 3.8 min.", "r²SCAN+rVV10 single point with band energies, 2 runs (16 atoms, bands at 1 k-point): 6 s (3×3×3 k-mesh) and 8 s (45 k-points) on 4 vCPUs (AMD EPYC).", "HSE06 single point with band energies (16 atoms, 45 k-points, bands at 2 k-points): 18 s on 16 vCPUs (AMD EPYC).", "HSE06 single point, 5 runs (32 atoms, cell with vacuum): from 31 s to 1.7 min (both of those: 4 k-points) on 16 vCPUs, summing to 4.5 min.", "Together these used 6.7 vCPU-hours.", "These runs were for 5 cuts of its faces together."]}}